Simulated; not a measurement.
{"material": "amorphous Ta₀.₇Si₀.₃O₂.₀₁N₀.₂₂ on GaN", "family": "amorphous insulators on GaN and silicon carbide", "design": {"channel": "GaN", "host": "Ta", "guest": "Si", "share": 0.3, "nitrogen": 0.1}, "what": "one periodic stack of amorphous Ta₀.₇Si₀.₃O₂.₀₁N₀.₂₂ and GaN(0001), with two interfaces", "formula": "Ga120Ta23H18N129O73Si10", "method": "Quenched from the melt with the learned potential PET-MAD, and partly relaxed in r²SCAN with the channel's inner planes held. The barriers use this stack's line-up, HSE06 edges for the channel, and dielectric-dependent PBE0 edges for the vibrating glass. The channel is two mirrored halves, whose backs are capped with hydrogen and face each other across a gap.", "check_against_measurements": {"summary": "Barriers for holes were compared with 18 photoemission values from three groups, mostly of simple oxides on GaN. A change of insulator within one group's values was 0.63 eV off, against 1.03 eV for predicting no change, but among the metal oxides alone it was hardly better than predicting no change. Barriers for electrons failed the same check (1.6 eV off, no better than no change), and oxynitrides, the interface's own dipole and the other properties are unchecked.", "properties": {"barrier for holes": {"bar": "missed, with an error in a change of 0.63 eV, where 0.5 was allowed and predicting no change gives 1.03", "least_change_taken_as_resolved": "0.65 eV"}}, "failed": {"barrier for electrons": "an error in a change of 1.63 eV, against a bar of 0.50 and 1.60 for predicting no change"}}, "known_limit": "Against 12 measured cases on GaN and SiC, ten of this method's conduction edges were within about 0.8 eV, as often high as low. MgO's was about 3 eV too low, and that of an oxide of Al and Ti 1.5 eV too high. So a change in the barrier for electrons between insulators was no better than predicting none.", "caveats": ["By our own rule, a cell is partly crystallised if its cations' strongest Bragg peak is over half a perfect crystal's. Glassy ones have 0.15 to 0.4 of it, and some lie between.", "The hybrid's gaps of these glasses can miss those of real films by about 2 eV either way. Silica's is 9.9 eV against a measured 8.9 (Afanas'ev and Stesmans, 2000), and MgO's barriers on GaN are 2.3 eV for holes and 0.1 for electrons, against a measured 1.2 and 2.8 (Supardan and colleagues, 2019)."], "against_photoemission": "This very pair wasn't compared. In the check's Ta₂O₅ on GaN, the insulator's conduction edge over the channel's valence edge is 0.78 eV above one group's measured value, and the barrier for holes is 0.44 eV above one group's measured value. Nitrogen moves the valence edge, and this design may miss by another amount.", "quench_ps": 13.8, "partly_crystallised": false, "strongest_bragg_peak_of_the_cations": 0.211, "barriers_ev": {"electrons": 1.824, "holes": 0.591}, "r2scan_gap_at_one_k_point_ev": 1.241, "largest_force_left_ev_angstrom": 0.102, "structure_from_learned_potential": {"lattice_angstrom": [[9.567, 5.524, 0.0], [-9.567, 5.524, 0.0], [0.0, 0.0, 45.966]], "sites_fractional": [["Ga", 0.0074, 0.5034, 0.6128], ["Ga", 0.1737, 0.8409, 0.6148], ["Ga", 0.0049, 0.0023, 0.6097], ["Ga", 0.1682, 0.3329, 0.6086], ["Ga", 0.3387, 0.6751, 0.608], ["Ga", 0.3367, 0.1704, 0.6088], ["Ga", 0.5032, 0.5029, 0.6057], ["Ga", 0.6704, 0.8355, 0.6086], ["Ga", 0.5002, 0.0038, 0.6091], ["Ga", 0.6682, 0.3381, 0.6105], ["Ga", 0.8378, 0.6663, 0.6108], ["Ga", 0.8304, 0.1684, 0.6104], ["N", 0.1696, 0.6725, 0.5977], ["N", 0.3324, 0.0023, 0.596], ["N", 0.1703, 0.1697, 0.5953], ["N", 0.3344, 0.5034, 0.5958], ["N", 0.5062, 0.8393, 0.5952], ["N", 0.5047, 0.3375, 0.5947], ["N", 0.6726, 0.6692, 0.5955], ["N", 0.8364, 0.0032, 0.5969], ["N", 0.6666, 0.1717, 0.5963], ["N", 0.8392, 0.4989, 0.5969], ["N", 0.0049, 0.8342, 0.5977], ["N", 0.0004, 0.3342, 0.5968], ["Ga", 0.1658, 0.6678, 0.5547], ["Ga", 0.3321, 0.9993, 0.554], ["Ga", 0.1672, 0.167, 0.5533], ["Ga", 0.3327, 0.5002, 0.5531], ["Ga", 0.501, 0.8345, 0.5532], ["Ga", 0.5009, 0.333, 0.5529], ["Ga", 0.6687, 0.6675, 0.5532], ["Ga", 0.8342, 0.001, 0.554], ["Ga", 0.6666, 0.1677, 0.5539], ["Ga", 0.8342, 0.4994, 0.5545], ["Ga", 0.0016, 0.8332, 0.5549], ["Ga", 0.9995, 0.3339, 0.5542], ["N", 0.0, 0.5, 0.54], ["N", 0.1667, 0.8333, 0.54], ["N", 0.0, 0.0, 0.54], ["N", 0.1667, 0.3333, 0.54], ["N", 0.3333, 0.6667, 0.54], ["N", 0.3333, 0.1667, 0.54], ["N", 0.5, 0.5, 0.54], ["N", 0.6667, 0.8333, 0.54], ["N", 0.5, 0.0, 0.54], ["N", 0.6667, 0.3333, 0.54], ["N", 0.8333, 0.6667, 0.54], ["N", 0.8333, 0.1667, 0.54], ["Ga", 0.0, 0.5, 0.4974], ["Ga", 0.1667, 0.8333, 0.4974], ["Ga", 0.0, 0.0, 0.4974], ["Ga", 0.1667, 0.3333, 0.4974], ["Ga", 0.3333, 0.6667, 0.4974], ["Ga", 0.3333, 0.1667, 0.4974], ["Ga", 0.5, 0.5, 0.4974], ["Ga", 0.6667, 0.8333, 0.4974], ["Ga", 0.5, 0.0, 0.4974], ["Ga", 0.6667, 0.3333, 0.4974], ["Ga", 0.8333, 0.6667, 0.4974], ["Ga", 0.8333, 0.1667, 0.4974], ["N", 0.1667, 0.6667, 0.4835], ["N", 0.3333, 1.0, 0.4835], ["N", 0.1667, 0.1667, 0.4835], ["N", 0.3333, 0.5, 0.4835], ["N", 0.5, 0.8333, 0.4835], ["N", 0.5, 0.3333, 0.4835], ["N", 0.6667, 0.6667, 0.4835], ["N", 0.8333, 1.0, 0.4835], ["N", 0.6667, 0.1667, 0.4835], ["N", 0.8333, 0.5, 0.4835], ["N", 0.0, 0.8333, 0.4835], ["N", 1.0, 0.3333, 0.4835], ["Ga", 0.1667, 0.6667, 0.4409], ["Ga", 0.3333, 1.0, 0.4409], ["Ga", 0.1667, 0.1667, 0.4409], ["Ga", 0.3333, 0.5, 0.4409], ["Ga", 0.5, 0.8333, 0.4409], ["Ga", 0.5, 0.3333, 0.4409], ["Ga", 0.6667, 0.6667, 0.4409], ["Ga", 0.8333, 1.0, 0.4409], ["Ga", 0.6667, 0.1667, 0.4409], ["Ga", 0.8333, 0.5, 0.4409], ["Ga", 0.0, 0.8333, 0.4409], ["Ga", 1.0, 0.3333, 0.4409], ["N", 0.0, 0.5, 0.427], ["N", 0.1667, 0.8333, 0.427], ["N", 0.0, 0.0, 0.427], ["N", 0.1667, 0.3333, 0.427], ["N", 0.3333, 0.6667, 0.427], ["N", 0.3333, 0.1667, 0.427], ["N", 0.5, 0.5, 0.427], ["N", 0.6667, 0.8333, 0.427], ["N", 0.5, 0.0, 0.427], ["N", 0.6667, 0.3333, 0.427], ["N", 0.8333, 0.6667, 0.427], ["N", 0.8333, 0.1667, 0.427], ["Ga", 0.0, 0.5, 0.3844], ["Ga", 0.1667, 0.8333, 0.3844], ["Ga", 0.0, 0.0, 0.3844], ["Ga", 0.1667, 0.3333, 0.3844], ["Ga", 0.3333, 0.6667, 0.3844], ["Ga", 0.3333, 0.1667, 0.3844], ["Ga", 0.5, 0.5, 0.3844], ["Ga", 0.6667, 0.8333, 0.3844], ["Ga", 0.5, 0.0, 0.3844], ["Ga", 0.6667, 0.3333, 0.3844], ["Ga", 0.8333, 0.6667, 0.3844], ["Ga", 0.8333, 0.1667, 0.3844], ["N", 0.1667, 0.6667, 0.3705], ["N", 0.3333, 1.0, 0.3705], ["N", 0.1667, 0.1667, 0.3705], ["N", 0.3333, 0.5, 0.3705], ["N", 0.5, 0.8333, 0.3705], ["N", 0.5, 0.3333, 0.3705], ["N", 0.6667, 0.6667, 0.3705], ["N", 0.8333, 1.0, 0.3705], ["N", 0.6667, 0.1667, 0.3705], ["N", 0.8333, 0.5, 0.3705], ["N", 0.0, 0.8333, 0.3705], ["N", 1.0, 0.3333, 0.3705], ["H", 0.3333, 1.0, 0.3483], ["H", 0.1667, 0.1667, 0.3483], ["H", 0.3333, 0.5, 0.3483], ["H", 0.5, 0.8333, 0.3483], ["H", 0.6667, 0.6667, 0.3483], ["H", 0.6667, 0.1667, 0.3483], ["H", 0.8333, 0.5, 0.3483], ["H", 0.0, 0.8333, 0.3483], ["H", 1.0, 0.3333, 0.3483], ["Ga", 0.9991, 0.5082, 0.997], ["Ga", 0.1795, 0.8368, 0.9983], ["Ga", 0.9995, 0.0028, 0.0003], ["Ga", 0.1643, 0.3323, 0.0004], ["Ga", 0.3255, 0.662, 0.0061], ["Ga", 0.3312, 0.1693, 0.0011], ["Ga", 0.4995, 0.5042, 0.0025], ["Ga", 0.659, 0.8349, 0.0009], ["Ga", 0.5047, 0.0129, 0.004], ["Ga", 0.667, 0.3357, 0.9998], ["Ga", 0.8313, 0.6694, 0.0004], ["Ga", 0.8355, 0.1716, 0.0001], ["N", 0.1612, 0.6672, 0.0152], ["N", 0.3351, 0.0066, 0.015], ["N", 0.1645, 0.1678, 0.0153], ["N", 0.3304, 0.4973, 0.0164], ["N", 0.4946, 0.8368, 0.0145], ["N", 0.5, 0.3364, 0.0134], ["N", 0.6657, 0.6724, 0.0151], ["N", 0.8293, 0.9997, 0.0132], ["N", 0.6718, 0.1739, 0.0161], ["N", 0.8319, 0.5034, 0.0131], ["N", 0.0059, 0.8354, 0.0111], ["N", 0.0012, 0.3412, 0.0127], ["Ga", 0.1641, 0.6664, 0.0571], ["Ga", 0.3327, 0.0004, 0.0571], ["Ga", 0.1666, 0.1672, 0.057], ["Ga", 0.3326, 0.4982, 0.0579], ["Ga", 0.5002, 0.8342, 0.0574], ["Ga", 0.5003, 0.3332, 0.0564], ["Ga", 0.6668, 0.6675, 0.0571], ["Ga", 0.8331, 0.0004, 0.0562], ["Ga", 0.6683, 0.1684, 0.0575], ["Ga", 0.8336, 0.5, 0.0559], ["Ga", 0.0015, 0.8338, 0.0554], ["Ga", 0.0006, 0.3354, 0.0557], ["N", 0.0, 0.5, 0.0704], ["N", 0.1667, 0.8333, 0.0704], ["N", 0.0, 0.0, 0.0704], ["N", 0.1667, 0.3333, 0.0704], ["N", 0.3333, 0.6667, 0.0704], ["N", 0.3333, 0.1667, 0.0704], ["N", 0.5, 0.5, 0.0704], ["N", 0.6667, 0.8333, 0.0704], ["N", 0.5, 0.0, 0.0704], ["N", 0.6667, 0.3333, 0.0704], ["N", 0.8333, 0.6667, 0.0704], ["N", 0.8333, 0.1667, 0.0704], ["Ga", 0.0, 0.5, 0.113], ["Ga", 0.1667, 0.8333, 0.113], ["Ga", 0.0, 0.0, 0.113], ["Ga", 0.1667, 0.3333, 0.113], ["Ga", 0.3333, 0.6667, 0.113], ["Ga", 0.3333, 0.1667, 0.113], ["Ga", 0.5, 0.5, 0.113], ["Ga", 0.6667, 0.8333, 0.113], ["Ga", 0.5, 0.0, 0.113], ["Ga", 0.6667, 0.3333, 0.113], ["Ga", 0.8333, 0.6667, 0.113], ["Ga", 0.8333, 0.1667, 0.113], ["N", 0.1667, 0.6667, 0.1269], ["N", 0.3333, 1.0, 0.1269], ["N", 0.1667, 0.1667, 0.1269], ["N", 0.3333, 0.5, 0.1269], ["N", 0.5, 0.8333, 0.1269], ["N", 0.5, 0.3333, 0.1269], ["N", 0.6667, 0.6667, 0.1269], ["N", 0.8333, 1.0, 0.1269], ["N", 0.6667, 0.1667, 0.1269], ["N", 0.8333, 0.5, 0.1269], ["N", 0.0, 0.8333, 0.1269], ["N", 1.0, 0.3333, 0.1269], ["Ga", 0.1667, 0.6667, 0.1695], ["Ga", 0.3333, 1.0, 0.1695], ["Ga", 0.1667, 0.1667, 0.1695], ["Ga", 0.3333, 0.5, 0.1695], ["Ga", 0.5, 0.8333, 0.1695], ["Ga", 0.5, 0.3333, 0.1695], ["Ga", 0.6667, 0.6667, 0.1695], ["Ga", 0.8333, 1.0, 0.1695], ["Ga", 0.6667, 0.1667, 0.1695], ["Ga", 0.8333, 0.5, 0.1695], ["Ga", 0.0, 0.8333, 0.1695], ["Ga", 1.0, 0.3333, 0.1695], ["N", 0.0, 0.5, 0.1834], ["N", 0.1667, 0.8333, 0.1834], ["N", 0.0, 0.0, 0.1834], ["N", 0.1667, 0.3333, 0.1834], ["N", 0.3333, 0.6667, 0.1834], ["N", 0.3333, 0.1667, 0.1834], ["N", 0.5, 0.5, 0.1834], ["N", 0.6667, 0.8333, 0.1834], ["N", 0.5, 0.0, 0.1834], ["N", 0.6667, 0.3333, 0.1834], ["N", 0.8333, 0.6667, 0.1834], ["N", 0.8333, 0.1667, 0.1834], ["Ga", 0.0, 0.5, 0.226], ["Ga", 0.1667, 0.8333, 0.226], ["Ga", 0.0, 0.0, 0.226], ["Ga", 0.1667, 0.3333, 0.226], ["Ga", 0.3333, 0.6667, 0.226], ["Ga", 0.3333, 0.1667, 0.226], ["Ga", 0.5, 0.5, 0.226], ["Ga", 0.6667, 0.8333, 0.226], ["Ga", 0.5, 0.0, 0.226], ["Ga", 0.6667, 0.3333, 0.226], ["Ga", 0.8333, 0.6667, 0.226], ["Ga", 0.8333, 0.1667, 0.226], ["N", 0.1667, 0.6667, 0.2399], ["N", 0.3333, 1.0, 0.2399], ["N", 0.1667, 0.1667, 0.2399], ["N", 0.3333, 0.5, 0.2399], ["N", 0.5, 0.8333, 0.2399], ["N", 0.5, 0.3333, 0.2399], ["N", 0.6667, 0.6667, 0.2399], ["N", 0.8333, 1.0, 0.2399], ["N", 0.6667, 0.1667, 0.2399], ["N", 0.8333, 0.5, 0.2399], ["N", 0.0, 0.8333, 0.2399], ["N", 1.0, 0.3333, 0.2399], ["H", 0.3333, 1.0, 0.2621], ["H", 0.1667, 0.1667, 0.2621], ["H", 0.3333, 0.5, 0.2621], ["H", 0.5, 0.8333, 0.2621], ["H", 0.6667, 0.6667, 0.2621], ["H", 0.6667, 0.1667, 0.2621], ["H", 0.8333, 0.5, 0.2621], ["H", 0.0, 0.8333, 0.2621], ["H", 1.0, 0.3333, 0.2621], ["N", 0.4377, 0.8568, 0.9091], ["O", 0.7469, 0.4958, 0.8296], ["O", 0.8705, 0.2071, 0.7382], ["O", 0.2831, 0.0981, 0.7584], ["O", 0.8909, 0.0418, 0.7894], ["Ta", 0.0445, 0.1381, 0.6793], ["O", 0.5795, 0.0143, 0.6969], ["O", 0.7641, 0.5687, 0.7698], ["O", 0.4691, 0.3619, 0.6953], ["O", 0.2757, 0.8516, 0.9636], ["Ta", 0.906, 0.699, 0.7436], ["O", 0.6814, 0.9291, 0.7429], ["Ta", 0.9805, 0.0252, 0.826], ["O", 0.3912, 0.2452, 0.8476], ["O", 0.6585, 0.3025, 0.9607], ["O", 0.8577, 0.4106, 0.7579], ["N", 0.1971, 0.3448, 0.9592], ["O", 0.4856, 0.4606, 0.7989], ["Ta", 0.4003, 0.4661, 0.8887], ["O", 0.3218, 0.6187, 0.7462], ["N", 0.3098, 0.2797, 0.9039], ["O", 0.8438, 0.6559, 0.8768], ["O", 0.1589, 0.3328, 0.6494], ["O", 0.6485, 0.3659, 0.6522], ["N", 0.1661, 0.1508, 0.7076], ["Ta", 0.7617, 0.0769, 0.77], ["O", 0.3307, 0.3725, 0.7485], ["Ta", 0.5013, 0.659, 0.6672], ["O", 0.6275, 0.3546, 0.8748], ["O", 0.4819, 0.5307, 0.9627], ["Si", 0.3286, 0.5052, 0.9512], ["O", 0.0393, 0.365, 0.8267], ["Si", 0.1931, 0.9591, 0.7784], ["O", 0.4985, 0.4967, 0.6486], ["N", 0.918, 0.6208, 0.7076], ["O", 0.795, 0.1578, 0.6497], ["O", 0.8109, 0.2955, 0.8591], ["O", 0.1406, 0.8956, 0.8739], ["Si", 0.0092, 0.6182, 0.9264], ["O", 0.0287, 0.5712, 0.8481], ["O", 0.3678, 0.2148, 0.6472], ["O", 0.5937, 0.9464, 0.7947], ["O", 0.8139, 0.7976, 0.7317], ["O", 0.7875, 0.2122, 0.8041], ["Si", 0.2339, 0.6117, 0.7179], ["O", 0.132, 0.1445, 0.8496], ["O", 0.8784, 0.1075, 0.8443], ["O", 0.5206, 0.5319, 0.8558], ["O", 0.7965, 0.8397, 0.9131], ["O", 0.29, 0.7679, 0.7052], ["Ta", 0.1742, 0.1701, 0.9405], ["O", 0.2566, 0.5261, 0.6901], ["O", 0.6531, 0.7932, 0.6485], ["Ta", 0.2852, 0.8365, 0.8843], ["Ta", 0.6668, 0.6984, 0.9375], ["Ta", 0.5859, 0.1702, 0.8786], ["O", 0.6724, 0.1614, 0.9136], ["O", 0.4884, 0.0014, 0.648], ["Ta", 0.3693, 0.9352, 0.6803], ["O", 0.2959, 0.5583, 0.8038], ["O", 0.345, 0.5531, 0.9178], ["O", 0.2577, 0.4778, 0.8653], ["Si", 0.1136, 0.428, 0.6698], ["O", 0.3196, 0.6387, 0.9653], ["N", 0.3904, 0.0587, 0.8881], ["N", 0.8013, 0.3326, 0.6994], ["O", 0.012, 0.2961, 0.6906], ["O", 0.9013, 0.8796, 0.8518], ["O", 0.2971, 0.7445, 0.8514], ["O", 0.5624, 0.2655, 0.8049], ["O", 0.3033, 0.1469, 0.9611], ["Ta", 0.6763, 0.3686, 0.7704], ["O", 0.7744, 0.6642, 0.9622], ["Ta", 0.3963, 0.5297, 0.7706], ["O", 0.072, 0.5022, 0.7264], ["O", 0.1068, 0.9921, 0.8032], ["Ta", 0.8513, 0.4957, 0.8645], ["Si", 0.6612, 0.7799, 0.7344], ["O", 0.5518, 0.0304, 0.9628], ["Ta", 0.2549, 0.1221, 0.876], ["N", 0.078, 0.8143, 0.7608], ["Si", 0.8785, 0.2444, 0.8334], ["Ta", 0.5481, 0.409, 0.8316], ["Ta", 0.4265, 0.8388, 0.9482], ["Si", 0.6864, 0.1823, 0.9484], ["O", 0.8606, 0.0321, 0.694], ["O", 0.0365, 0.0254, 0.6484], ["O", 0.8423, 0.6364, 0.6495], ["Ta", 0.5224, 0.063, 0.802], ["O", 0.3279, 0.9593, 0.7964], ["O", 0.3692, 0.0758, 0.7023], ["O", 0.9865, 0.754, 0.9242], ["O", 0.5618, 0.7147, 0.7054], ["O", 0.5565, 0.0702, 0.8433], ["O", 0.0108, 0.5708, 0.9594], ["Si", 0.4955, 0.3473, 0.6621], ["Ta", 0.7633, 0.1386, 0.6894], ["O", 0.6201, 0.1504, 0.7651], ["O", 0.0151, 0.0458, 0.9615], ["Ta", 0.191, 0.5447, 0.8367], ["O", 0.577, 0.6689, 0.7602], ["N", 0.0245, 0.5021, 0.6549], ["Ta", 0.8644, 0.5114, 0.6745], ["O", 0.088, 0.0428, 0.9061], ["O", 0.1602, 0.6883, 0.9086], ["O", 0.6035, 0.811, 0.9594], ["O", 0.3733, 0.6899, 0.6481], ["O", 0.8246, 0.1881, 0.9609], ["Si", 0.9115, 0.3704, 0.7286], ["O", 0.5473, 0.3265, 0.7437], ["Ta", 0.3427, 0.2154, 0.7248], ["O", 0.578, 0.5587, 0.9103], ["O", 0.901, 0.491, 0.9056], ["O", 0.2159, 0.8672, 0.6542], ["Ta", 0.9466, 0.838, 0.8913]]}, "structure_after_r2scan": {"lattice_angstrom": [[9.567, 5.524, 0.0], [-9.567, 5.524, 0.0], [0.0, 0.0, 45.966]], "sites_fractional": [["Ga", 0.0047, 0.4982, 0.6126], ["Ga", 0.1719, 0.8365, 0.6144], ["Ga", 0.003, 0.9982, 0.6091], ["Ga", 0.1657, 0.3284, 0.6084], ["Ga", 0.3382, 0.6736, 0.6096], ["Ga", 0.3339, 0.1666, 0.6088], ["Ga", 0.5014, 0.4997, 0.6068], ["Ga", 0.6696, 0.8328, 0.6088], ["Ga", 0.4992, 0.0027, 0.6097], ["Ga", 0.665, 0.3348, 0.6105], ["Ga", 0.8362, 0.6624, 0.6111], ["Ga", 0.8293, 0.1643, 0.6098], ["N", 0.1688, 0.6683, 0.5978], ["N", 0.3309, 0.9997, 0.5958], ["N", 0.1682, 0.1661, 0.5949], ["N", 0.3332, 0.5015, 0.5967], ["N", 0.5051, 0.8376, 0.5958], ["N", 0.5022, 0.3352, 0.5948], ["N", 0.6705, 0.6655, 0.5958], ["N", 0.8348, 0.9994, 0.5964], ["N", 0.6658, 0.1698, 0.5962], ["N", 0.8368, 0.4951, 0.5967], ["N", 0.003, 0.8298, 0.5975], ["N", 0.9988, 0.3302, 0.5964], ["Ga", 0.1662, 0.6673, 0.5549], ["Ga", 0.332, 0.999, 0.5541], ["Ga", 0.167, 0.1666, 0.5533], ["Ga", 0.3328, 0.5004, 0.5537], ["Ga", 0.5008, 0.8344, 0.5537], ["Ga", 0.5007, 0.333, 0.553], ["Ga", 0.6683, 0.6669, 0.5535], ["Ga", 0.8338, 0.0003, 0.5539], ["Ga", 0.6663, 0.1675, 0.554], ["Ga", 0.834, 0.4989, 0.5545], ["Ga", 0.0012, 0.8323, 0.5548], ["Ga", 0.9992, 0.3335, 0.5541], ["N", 0.0, 0.5, 0.54], ["N", 0.1667, 0.8333, 0.54], ["N", 0.0, 0.0, 0.54], ["N", 0.1667, 0.3333, 0.54], ["N", 0.3333, 0.6667, 0.54], ["N", 0.3333, 0.1667, 0.54], ["N", 0.5, 0.5, 0.54], ["N", 0.6667, 0.8333, 0.54], ["N", 0.5, 0.0, 0.54], ["N", 0.6667, 0.3333, 0.54], ["N", 0.8333, 0.6667, 0.54], ["N", 0.8333, 0.1667, 0.54], ["Ga", 0.0, 0.5, 0.4974], ["Ga", 0.1667, 0.8333, 0.4974], ["Ga", 0.0, 0.0, 0.4974], ["Ga", 0.1667, 0.3333, 0.4974], ["Ga", 0.3333, 0.6667, 0.4974], ["Ga", 0.3333, 0.1667, 0.4974], ["Ga", 0.5, 0.5, 0.4974], ["Ga", 0.6667, 0.8333, 0.4974], ["Ga", 0.5, 0.0, 0.4974], ["Ga", 0.6667, 0.3333, 0.4974], ["Ga", 0.8333, 0.6667, 0.4974], ["Ga", 0.8333, 0.1667, 0.4974], ["N", 0.1667, 0.6667, 0.4835], ["N", 0.3333, 1.0, 0.4835], ["N", 0.1667, 0.1667, 0.4835], ["N", 0.3333, 0.5, 0.4835], ["N", 0.5, 0.8333, 0.4835], ["N", 0.5, 0.3333, 0.4835], ["N", 0.6667, 0.6667, 0.4835], ["N", 0.8333, 1.0, 0.4835], ["N", 0.6667, 0.1667, 0.4835], ["N", 0.8333, 0.5, 0.4835], ["N", 0.0, 0.8333, 0.4835], ["N", 1.0, 0.3333, 0.4835], ["Ga", 0.1667, 0.6667, 0.4409], ["Ga", 0.3333, 1.0, 0.4409], ["Ga", 0.1667, 0.1667, 0.4409], ["Ga", 0.3333, 0.5, 0.4409], ["Ga", 0.5, 0.8333, 0.4409], ["Ga", 0.5, 0.3333, 0.4409], ["Ga", 0.6667, 0.6667, 0.4409], ["Ga", 0.8333, 1.0, 0.4409], ["Ga", 0.6667, 0.1667, 0.4409], ["Ga", 0.8333, 0.5, 0.4409], ["Ga", 0.0, 0.8333, 0.4409], ["Ga", 1.0, 0.3333, 0.4409], ["N", 0.0, 0.5, 0.427], ["N", 0.1667, 0.8333, 0.427], ["N", 0.0, 0.0, 0.427], ["N", 0.1667, 0.3333, 0.427], ["N", 0.3333, 0.6667, 0.427], ["N", 0.3333, 0.1667, 0.427], ["N", 0.5, 0.5, 0.427], ["N", 0.6667, 0.8333, 0.427], ["N", 0.5, 0.0, 0.427], ["N", 0.6667, 0.3333, 0.427], ["N", 0.8333, 0.6667, 0.427], ["N", 0.8333, 0.1667, 0.427], ["Ga", 0.0, 0.5, 0.3844], ["Ga", 0.1667, 0.8333, 0.3844], ["Ga", 0.0, 0.0, 0.3844], ["Ga", 0.1667, 0.3333, 0.3844], ["Ga", 0.3333, 0.6667, 0.3844], ["Ga", 0.3333, 0.1667, 0.3844], ["Ga", 0.5, 0.5, 0.3844], ["Ga", 0.6667, 0.8333, 0.3844], ["Ga", 0.5, 0.0, 0.3844], ["Ga", 0.6667, 0.3333, 0.3844], ["Ga", 0.8333, 0.6667, 0.3844], ["Ga", 0.8333, 0.1667, 0.3844], ["N", 0.1667, 0.6667, 0.3705], ["N", 0.3333, 1.0, 0.3705], ["N", 0.1667, 0.1667, 0.3705], ["N", 0.3333, 0.5, 0.3705], ["N", 0.5, 0.8333, 0.3705], ["N", 0.5, 0.3333, 0.3705], ["N", 0.6667, 0.6667, 0.3705], ["N", 0.8333, 1.0, 0.3705], ["N", 0.6667, 0.1667, 0.3705], ["N", 0.8333, 0.5, 0.3705], ["N", 0.0, 0.8333, 0.3705], ["N", 1.0, 0.3333, 0.3705], ["H", 0.3333, 1.0, 0.3483], ["H", 0.1667, 0.1667, 0.3483], ["H", 0.3333, 0.5, 0.3483], ["H", 0.5, 0.8333, 0.3483], ["H", 0.6667, 0.6667, 0.3483], ["H", 0.6667, 0.1667, 0.3483], ["H", 0.8333, 0.5, 0.3483], ["H", 0.0, 0.8333, 0.3483], ["H", 1.0, 0.3333, 0.3483], ["Ga", 0.9988, 0.5045, 0.9974], ["Ga", 0.1807, 0.8345, 0.9977], ["Ga", 0.9978, 0.9999, 0.9998], ["Ga", 0.1642, 0.3308, 0.9998], ["Ga", 0.3248, 0.6584, 0.0044], ["Ga", 0.3296, 0.1655, 0.0011], ["Ga", 0.4986, 0.5006, 0.0031], ["Ga", 0.6587, 0.8311, 0.9994], ["Ga", 0.5043, 0.0087, 0.0034], ["Ga", 0.666, 0.3322, 0.9994], ["Ga", 0.8309, 0.6663, 0.0], ["Ga", 0.8355, 0.1692, 0.0002], ["N", 0.1623, 0.665, 0.0149], ["N", 0.3355, 0.0036, 0.0149], ["N", 0.1633, 0.1656, 0.0151], ["N", 0.33, 0.4955, 0.0162], ["N", 0.4944, 0.8328, 0.014], ["N", 0.4993, 0.3328, 0.0135], ["N", 0.6657, 0.6701, 0.0148], ["N", 0.8276, 0.9964, 0.0131], ["N", 0.6707, 0.1707, 0.0159], ["N", 0.8312, 0.5002, 0.0131], ["N", 0.0058, 0.8329, 0.0109], ["N", 0.0013, 0.3385, 0.013], ["Ga", 0.1647, 0.6663, 0.0567], ["Ga", 0.3329, 0.0001, 0.0569], ["Ga", 0.1663, 0.167, 0.0568], ["Ga", 0.3322, 0.4983, 0.0577], ["Ga", 0.5, 0.8335, 0.0569], ["Ga", 0.5002, 0.3326, 0.0564], ["Ga", 0.667, 0.6678, 0.0569], ["Ga", 0.8324, 0.9996, 0.056], ["Ga", 0.668, 0.168, 0.0573], ["Ga", 0.8334, 0.4996, 0.0558], ["Ga", 0.0016, 0.8335, 0.0552], ["Ga", 0.0007, 0.335, 0.0557], ["N", 0.0, 0.5, 0.0704], ["N", 0.1667, 0.8333, 0.0704], ["N", 0.0, 0.0, 0.0704], ["N", 0.1667, 0.3333, 0.0704], ["N", 0.3333, 0.6667, 0.0704], ["N", 0.3333, 0.1667, 0.0704], ["N", 0.5, 0.5, 0.0704], ["N", 0.6667, 0.8333, 0.0704], ["N", 0.5, 0.0, 0.0704], ["N", 0.6667, 0.3333, 0.0704], ["N", 0.8333, 0.6667, 0.0704], ["N", 0.8333, 0.1667, 0.0704], ["Ga", 0.0, 0.5, 0.113], ["Ga", 0.1667, 0.8333, 0.113], ["Ga", 0.0, 0.0, 0.113], ["Ga", 0.1667, 0.3333, 0.113], ["Ga", 0.3333, 0.6667, 0.113], ["Ga", 0.3333, 0.1667, 0.113], ["Ga", 0.5, 0.5, 0.113], ["Ga", 0.6667, 0.8333, 0.113], ["Ga", 0.5, 0.0, 0.113], ["Ga", 0.6667, 0.3333, 0.113], ["Ga", 0.8333, 0.6667, 0.113], ["Ga", 0.8333, 0.1667, 0.113], ["N", 0.1667, 0.6667, 0.1269], ["N", 0.3333, 1.0, 0.1269], ["N", 0.1667, 0.1667, 0.1269], ["N", 0.3333, 0.5, 0.1269], ["N", 0.5, 0.8333, 0.1269], ["N", 0.5, 0.3333, 0.1269], ["N", 0.6667, 0.6667, 0.1269], ["N", 0.8333, 1.0, 0.1269], ["N", 0.6667, 0.1667, 0.1269], ["N", 0.8333, 0.5, 0.1269], ["N", 0.0, 0.8333, 0.1269], ["N", 1.0, 0.3333, 0.1269], ["Ga", 0.1667, 0.6667, 0.1695], ["Ga", 0.3333, 1.0, 0.1695], ["Ga", 0.1667, 0.1667, 0.1695], ["Ga", 0.3333, 0.5, 0.1695], ["Ga", 0.5, 0.8333, 0.1695], ["Ga", 0.5, 0.3333, 0.1695], ["Ga", 0.6667, 0.6667, 0.1695], ["Ga", 0.8333, 1.0, 0.1695], ["Ga", 0.6667, 0.1667, 0.1695], ["Ga", 0.8333, 0.5, 0.1695], ["Ga", 0.0, 0.8333, 0.1695], ["Ga", 1.0, 0.3333, 0.1695], ["N", 0.0, 0.5, 0.1834], ["N", 0.1667, 0.8333, 0.1834], ["N", 0.0, 0.0, 0.1834], ["N", 0.1667, 0.3333, 0.1834], ["N", 0.3333, 0.6667, 0.1834], ["N", 0.3333, 0.1667, 0.1834], ["N", 0.5, 0.5, 0.1834], ["N", 0.6667, 0.8333, 0.1834], ["N", 0.5, 0.0, 0.1834], ["N", 0.6667, 0.3333, 0.1834], ["N", 0.8333, 0.6667, 0.1834], ["N", 0.8333, 0.1667, 0.1834], ["Ga", 0.0, 0.5, 0.226], ["Ga", 0.1667, 0.8333, 0.226], ["Ga", 0.0, 0.0, 0.226], ["Ga", 0.1667, 0.3333, 0.226], ["Ga", 0.3333, 0.6667, 0.226], ["Ga", 0.3333, 0.1667, 0.226], ["Ga", 0.5, 0.5, 0.226], ["Ga", 0.6667, 0.8333, 0.226], ["Ga", 0.5, 0.0, 0.226], ["Ga", 0.6667, 0.3333, 0.226], ["Ga", 0.8333, 0.6667, 0.226], ["Ga", 0.8333, 0.1667, 0.226], ["N", 0.1667, 0.6667, 0.2399], ["N", 0.3333, 1.0, 0.2399], ["N", 0.1667, 0.1667, 0.2399], ["N", 0.3333, 0.5, 0.2399], ["N", 0.5, 0.8333, 0.2399], ["N", 0.5, 0.3333, 0.2399], ["N", 0.6667, 0.6667, 0.2399], ["N", 0.8333, 1.0, 0.2399], ["N", 0.6667, 0.1667, 0.2399], ["N", 0.8333, 0.5, 0.2399], ["N", 0.0, 0.8333, 0.2399], ["N", 1.0, 0.3333, 0.2399], ["H", 0.3333, 1.0, 0.2621], ["H", 0.1667, 0.1667, 0.2621], ["H", 0.3333, 0.5, 0.2621], ["H", 0.5, 0.8333, 0.2621], ["H", 0.6667, 0.6667, 0.2621], ["H", 0.6667, 0.1667, 0.2621], ["H", 0.8333, 0.5, 0.2621], ["H", 0.0, 0.8333, 0.2621], ["H", 1.0, 0.3333, 0.2621], ["N", 0.4437, 0.8631, 0.9085], ["O", 0.7547, 0.48, 0.8297], ["O", 0.8694, 0.2021, 0.7405], ["O", 0.259, 0.0573, 0.7565], ["O", 0.8964, 0.0242, 0.7893], ["Ta", 0.0382, 0.1244, 0.6789], ["O", 0.571, 0.9797, 0.695], ["O", 0.7405, 0.5404, 0.774], ["O", 0.4618, 0.3426, 0.6966], ["O", 0.2797, 0.8461, 0.9634], ["Ta", 0.8988, 0.6457, 0.7462], ["O", 0.6988, 0.9129, 0.7435], ["Ta", 0.9829, 0.9985, 0.8248], ["O", 0.3953, 0.2901, 0.8573], ["O", 0.6566, 0.2961, 0.9604], ["O", 0.8505, 0.4207, 0.7537], ["N", 0.1939, 0.3399, 0.9586], ["O", 0.4775, 0.4423, 0.8008], ["Ta", 0.4146, 0.4461, 0.8865], ["O", 0.3177, 0.5937, 0.7445], ["N", 0.2938, 0.266, 0.9065], ["O", 0.8492, 0.6386, 0.8767], ["O", 0.1459, 0.3155, 0.6488], ["O", 0.6376, 0.3553, 0.6519], ["N", 0.1638, 0.1387, 0.7065], ["Ta", 0.767, 0.0615, 0.7708], ["O", 0.3217, 0.3463, 0.7504], ["Ta", 0.507, 0.6584, 0.6684], ["O", 0.6313, 0.3322, 0.8729], ["O", 0.4785, 0.5165, 0.9632], ["Si", 0.3298, 0.4968, 0.9496], ["O", 0.0527, 0.3546, 0.8278], ["Si", 0.1827, 0.9181, 0.777], ["O", 0.4947, 0.4919, 0.65], ["N", 0.9118, 0.5986, 0.7064], ["O", 0.7896, 0.1358, 0.6489], ["O", 0.8189, 0.2771, 0.859], ["O", 0.1388, 0.8817, 0.876], ["Si", 0.0124, 0.6059, 0.9266], ["O", 0.0333, 0.5554, 0.8488], ["O", 0.3559, 0.2123, 0.647], ["O", 0.5977, 0.9321, 0.7942], ["O", 0.8148, 0.757, 0.7359], ["O", 0.8048, 0.2034, 0.8038], ["Si", 0.2278, 0.5943, 0.7173], ["O", 0.15, 0.1175, 0.8451], ["O", 0.8987, 0.0969, 0.844], ["O", 0.5572, 0.5498, 0.8566], ["O", 0.7813, 0.8096, 0.912], ["O", 0.2838, 0.7508, 0.7052], ["Ta", 0.1667, 0.1613, 0.941], ["O", 0.2493, 0.5112, 0.6888], ["O", 0.657, 0.7874, 0.6485], ["Ta", 0.2831, 0.8274, 0.8839], ["Ta", 0.6528, 0.6682, 0.9371], ["Ta", 0.5917, 0.1504, 0.8777], ["O", 0.6744, 0.1534, 0.9139], ["O", 0.4851, 0.0138, 0.6481], ["Ta", 0.3655, 0.9199, 0.6799], ["O", 0.2966, 0.5512, 0.803], ["O", 0.3735, 0.5507, 0.9167], ["O", 0.2798, 0.4775, 0.8648], ["Si", 0.1037, 0.4116, 0.6697], ["O", 0.3187, 0.6296, 0.9636], ["N", 0.3914, 0.0558, 0.8837], ["N", 0.7909, 0.3094, 0.6983], ["O", 0.0045, 0.2796, 0.6908], ["O", 0.8989, 0.8608, 0.8523], ["O", 0.2986, 0.7372, 0.8514], ["O", 0.5506, 0.2418, 0.808], ["O", 0.2943, 0.1354, 0.9617], ["Ta", 0.663, 0.3454, 0.7728], ["O", 0.7701, 0.6502, 0.9619], ["Ta", 0.39, 0.51, 0.7708], ["O", 0.0662, 0.4844, 0.7257], ["O", 0.0892, 0.9422, 0.8016], ["Ta", 0.8567, 0.4771, 0.865], ["Si", 0.6707, 0.7584, 0.7364], ["O", 0.555, 0.0241, 0.9627], ["Ta", 0.2476, 0.111, 0.8783], ["N", 0.0753, 0.7648, 0.7608], ["Si", 0.8922, 0.2311, 0.8335], ["Ta", 0.5587, 0.4121, 0.8332], ["Ta", 0.4296, 0.833, 0.9473], ["Si", 0.6874, 0.1771, 0.9486], ["O", 0.8556, 0.0174, 0.6947], ["O", 0.0277, 0.0122, 0.6478], ["O", 0.838, 0.6238, 0.6492], ["Ta", 0.5179, 0.0413, 0.8022], ["O", 0.3251, 0.9335, 0.7949], ["O", 0.3641, 0.0574, 0.7022], ["O", 0.9842, 0.7382, 0.9248], ["O", 0.5766, 0.7004, 0.7063], ["O", 0.563, 0.0459, 0.843], ["O", 0.0143, 0.5594, 0.9595], ["Si", 0.486, 0.3374, 0.663], ["Ta", 0.7539, 0.1159, 0.6884], ["O", 0.6235, 0.1374, 0.7667], ["O", 0.0021, 0.0347, 0.9611], ["Ta", 0.2003, 0.5363, 0.8373], ["O", 0.5705, 0.6495, 0.7612], ["N", 0.0139, 0.4831, 0.6542], ["Ta", 0.8522, 0.492, 0.6739], ["O", 0.081, 0.0286, 0.9062], ["O", 0.1649, 0.6781, 0.909], ["O", 0.6002, 0.7977, 0.9584], ["O", 0.3819, 0.6977, 0.6496], ["O", 0.8272, 0.1871, 0.9611], ["Si", 0.9036, 0.3567, 0.7275], ["O", 0.5327, 0.2998, 0.7463], ["Ta", 0.3316, 0.1925, 0.7258], ["O", 0.5833, 0.5186, 0.9112], ["O", 0.9069, 0.4754, 0.906], ["O", 0.2126, 0.8514, 0.6535], ["Ta", 0.9392, 0.8184, 0.892]]}, "definitions": "The barrier for holes is the channel's valence edge less the insulator's, and that for electrons is the insulator's conduction edge less the channel's. By our own rule, the glass's valence edge passes over one filled level for every 20 anions, which in oxides usually puts it 0.2 to 0.7 eV under the highest, and with nitrogen can put it further. Its conduction edge passes over up to as many empty levels that are spread over fewer than ten atoms.", "run_times": ["r²SCAN and HSE06 on the channel's crystal (4 atoms): 11 s on 16 vCPUs (Intel Xeon).", "melt, quench and vibrations of the glass with PET-MAD, 6 runs (107 atoms): 1,890 to 1,976 s each on 4 vCPUs (AMD EPYC).", "r²SCAN relaxation of the glass in the DFT code, 6 runs (107 atoms): 198 to 569 s each on 16 vCPUs (Intel Xeon).", "levels of the glass in the DFT code, once with HSE06 and twice with dielectric-dependent PBE0, 6 runs (107 atoms): 287 to 673 s each on 16 vCPUs (Intel Xeon).", "melt and quench of the insulator on the channel with PET-MAD, 10 runs (283 atoms): 1,094 to 1,608 s each on 16 vCPUs (AMD EPYC).", "r²SCAN relaxation of the stack in the DFT code, 10 runs (373 atoms): 420 to 761 s each on 16 vCPUs (Intel Xeon)."]}